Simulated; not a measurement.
{"formula": "Ni9Ga2Sn", "space_group": "P4/mmm", "property": "magnetic moments under pressure", "method": {"name": "r²SCAN, from cells of slightly less and more volume with the shape and atoms relaxed, at 0 K", "program": "dft", "known_error": "In our tests of r²SCAN on three strongly magnetic metals, the net moment's fall with pressure was within 12% of the measured one in two of them, but three times too small in YFe₂, and in 29 crystals whose d ln m/d ln V was 1 or more, another meta-GGA found no magnetic order in half, and typically differed by a factor of two in the rest."}, "notes": ["The values leave out spin–orbit coupling."], "caution": "The crystal's structure or ground state is in some doubt; see the notes after the results.", "structure": {"cell": {"a": 3.605, "c": 10.695}, "sites": [["Ni", "1a", 0, 0, 0], ["Ni", "2e", 0, 0.5, 0.5], ["Ni", "2g", 0, 0, 0.3382], ["Ni", "4i", 0, 0.5, 0.1778], ["Ga", "2h", 0.5, 0.5, 0.3387], ["Sn", "1c", 0.5, 0.5, 0]], "relaxed_in": "r²SCAN", "starting_structure": "a calculated one from the Alexandria database"}, "values": {"log_moment_slope_with_log_volume": 1.31, "hydrostatic_bulk_modulus_GPa": 196}, "ground_state": {"method": "r²SCAN", "program": "dft", "energy_above_hull_meV_per_atom": 9, "magnetic_order": "ferromagnetic", "kind_of_order_is_decided_in_this_method": false}, "notes_on_the_results": {"notes": ["With 2% less and more volume (steps of 0.02 in ln V), and the shape and atoms relaxed, in the same magnetic order, the pressure changes by +4.11 and −3.73 GPa, which is a bulk modulus of 196 GPa. Each 1% of volume changes a by 0.33% and c by 0.34%.", "The integral of the spin density's size, which is 0.28 μB per atom, changes by −2.59% when squeezed and by +2.64% when stretched, so d ln m/d ln V is 1.31. The net moment changes by −0.032 and +0.032 μB per formula unit.", "The remaining notes are on the crystal's structure and ground state.", "The magnetic order is undecided, since the lowest states are too close to rank with confidence. DFT often gives a metal weak moments that the real one lacks, so this one's may not be real."]}, "run_times": {"this_property": ["r²SCAN relaxation in a fixed cell, 7 runs (12 atoms, 600 k-points, spin-polarised): from 11 s (2 steps) to 37 s (3 steps) on 16 vCPUs, summing to 2.1 min."]}}